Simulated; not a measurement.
{"material": "P4/mmm CuAu(101) on R-3m SnSb₂Te₄(0001)", "family": "metals on semiconductors and insulators", "design": {"substrate": "SnSb2Te4", "film": "CuAu", "fit": 1}, "method": "One abrupt interface between two stoichiometric slabs in vacuum, at 0 K, with the film strained to the substrate. Indices are on the axes of each space group's standard setting. Each crystal was relaxed beforehand in r²SCAN+rVV10 in VASP. The learned potential PET-MAD ranked its faces and endings, and with D3 chose the arrangement, and but for magnetic metals and some other magnets set the film's thinning and inner displacements and each slab's far face, which DFT holds as they are. r²SCAN+rVV10 in our DFT code (PAW, 480 eV, dipole correction) relaxed up to 6 Å on each side of the interface, and the same atoms of each slab alone, for up to three pairs of endings. The values are those of the pair with the highest work of separation less the cost of its two cuts, which is the potential's less what the bare slabs gain in DFT. Band edges are those of the unstrained bulk crystals in HSE06, plus any spin–orbit shift from r²SCAN in VASP, lined up by the atoms' potentials in each slab's middle, and followed to the interface along any field there.", "check_against_measurements": {"summary": "The barriers were compared with published measurements on 249 pairs, whatever face was measured and with a pair's two barriers related by its measured gap, and were 0.45 eV off for electrons and 0.53 for holes (root mean square), with the largest misses on wide gaps. Their differences between two substrates under one metal beat predicting none, though for electrons only narrowly without the gaps of over 5 eV, but those between two metals on one substrate didn't: they were 0.44 eV off against 0.38, though 70% of those measured at 0.2 eV or more had the right sign. The works were compared with those of 62 pairs, mostly from liquid drops on ceramics or glass and then raised by 28% (the median by which the solid metals' calculated surface energies exceed their liquids' measured surface tensions), and were 0.76 J/m² too high on average, most of all on nitrides, SiC and diamond, and their differences were worse than predicting none (1.04 against 0.54 J/m²). The dipole is unchecked. Where two metals' barriers were calculated to differ by 0.65 eV or more, the measured difference was typically a third of that, so a ranking of metals is the calculation's, and may not hold in real contacts. The 25 electron barriers that were calculated at 0.6 eV or less, with 1.5 eV or more for holes, were 0.5 eV too low on average. About a fifth of the library was added after this comparison: most of its magnets, ordered alloys and semimetals, every crystal of over 24 atoms, and those with Pr, Nd or a noble gas. Eleven electron barriers with those metals, seven of them Cr's, were then 0.77 eV off, or 0.43 without Cr on BN, which was 2.2 eV too low. Three more were stopped unfinished.", "properties": {"electron barrier": {"bar": "missed, with an error in a change of substrate of 0.63 eV, against a bar of 0.40 and 1.31 for predicting no change", "least_change_taken_as_resolved": "0.65 eV"}, "hole barrier": {"bar": "missed, with an error in a change of substrate of 0.80 eV, against a bar of 0.40 and 1.71 for predicting no change", "least_change_taken_as_resolved": "0.8 eV"}}, "failed": {"a barrier's change between two metals on one substrate": "an error of 0.44 eV, against a bar of 0.40 and 0.38 for predicting no change", "work of separation": "an error in a change of 1.04 J/m², against a bar of 0.45 and 0.54 for predicting no change"}}, "warnings": ["Spin–orbit coupling may close or invert SnSb₂Te₄'s gap, which these edges don't allow for, so they may be out by a few tenths of an eV.", "Nothing tests how far the two crystals would react in time, or whether this interface could be grown. Other faces, endings or oxygen contents can give very different values."], "caution": "Some of these results are doubtful; see the notes after them.", "substrate": {"formula": "SnSb2Te4", "space_group": "R-3m", "face": "(0001)", "cells_in_the_ending": 1, "outer_planes_before_relaxing": "Te, Sb at 1.7 Å", "on_the_relaxed_bare_face": "each element's outermost atom lies at a depth of 0.0 Å for Te, 1.7 Å for Sb and 5.5 Å for Sn", "hse06_gap_eV": 0.22, "r2scan_rvv10_gap_without_spin_orbit_coupling_eV": 0.43, "spin_orbit_coupling_included": true, "bare_ionisation_energy_eV": 4.8, "bare_electron_affinity_eV": 4.58}, "film": {"formula": "CuAu", "space_group": "P4/mmm", "face": "(101)", "cells_in_the_ending": 1, "outer_planes_before_relaxing": "CuAu, CuAu at 2.2 Å", "on_the_relaxed_bare_face": "each element's outermost atom lies at a depth of 0.0 Å for Au and 0.1 Å for Cu", "note": "The lattice lengths are the unstrained crystal's, and the bare levels the strained film's.", "bare_work_function_eV": 4.98}, "fit": "5 cells of CuAu(101) on 4 of SnSb₂Te₄(0001), with [10-1] along [1-210], in 65.0 Å² and 116 atoms; the film is strained by +3.6% and −3.5% in the plane and −0.6% along its normal", "values": {"electron_barrier_eV": -0.25, "hole_barrier_eV": 0.47, "work_of_separation_J_per_m2": 0.9, "shortest_distance_across_A": 2.66, "interface_dipole_eV": 0.65}, "standard_errors": {"electron_barrier_eV": 0.25, "hole_barrier_eV": 0.25, "interface_dipole_eV": 0.25}, "definitions": {"electron_barrier_eV": "The substrate's conduction edge less the Fermi level.", "hole_barrier_eV": "The Fermi level less the substrate's valence edge.", "work_of_separation_J_per_m2": "The energy to part the interface into two relaxed slabs, with the film still strained.", "shortest_distance_across_A": "The shortest distance between an atom of the substrate and one of the film.", "interface_dipole_eV": "How far joining raises the film's levels against the substrate's, from where a common vacuum level puts them.", "standard_errors": "Rough allowances for tied endings, a field in a slab, charge in r²SCAN's bands or a semimetal's gap on the k-mesh. They aren't statistical, and leave out the method's own error."}, "search": ["the learned potential PET-MAD, with D3's dispersion, relaxed 32 placings, and has a work of separation of 0.96 J/m² for this one", "SnSb₂Te₄ ends, before relaxing and in one cell of its face, in Te, Sb at 1.7 Å", "CuAu ends, before relaxing and in one cell of its face, in CuAu, CuAu at 2.2 Å", "CuAu's (101) is (111) on the fcc-like axes that are often used for it"], "other_endings": [], "bonding": "shortest distance across 2.66 Å (Cu–Te, the film's atom first); contacts within 1.17 times their covalent radii and 0.7 Å of both atoms' shortest: Cu–Te 7.7 per nm² at 2.66–3.14 Å, Au–Te 6.2 per nm² at 2.83–2.98 Å", "structure": {"cell_A": [[4.333, 0.0, 0.0], [0.0, 15.01, 0.0], [0.0, 0.0, 51.84]], "symbols": "Te Sb Te Sn Te Sb Te Te Sb Te Sn Te Sb Te Te Sb Te Sn Te Sb Te Te Sb Te Sn Te Sb Te Te Sb Te Sn Te Sb Te Te Sb Te Sn Te Sb Te Te Sb Te Sn Te Sb Te Te Sb Te Sn Te Sb Te Cu Au Cu Au Cu Au Cu Au Cu Au Cu Au Cu Au Cu Au Cu Au Cu Au Cu Au Cu Au Cu Au Cu Au Cu Au Cu Au Cu Au Cu Au Cu Au Cu Au Cu Au Cu Au Cu Au Cu Au Cu Au Cu Au Cu Au Cu Au Cu Au Cu Au", "substrate_atoms": 56, "positions_from_the_learned_potential_A": [[2.17, 1.25, 6.62], [0.0, 0.01, 8.28], [4.33, 2.5, 10.26], [2.17, 1.25, 12.14], [0.0, 0.0, 14.02], [4.33, 2.5, 15.99], [2.17, 1.25, 17.65], [0.0, 0.0, 20.73], [0.0, 2.5, 22.38], [2.17, 1.25, 24.36], [0.0, 0.0, 26.24], [0.06, 2.49, 28.19], [2.21, 1.26, 30.08], [2.06, 3.83, 31.8], [0.0, 5.01, 6.62], [2.17, 3.76, 8.28], [2.16, 6.26, 10.26], [0.0, 5.0, 12.14], [2.17, 3.75, 14.02], [2.17, 6.25, 15.99], [4.33, 5.0, 17.65], [2.17, 3.75, 20.73], [2.17, 6.25, 22.38], [4.33, 5.0, 24.36], [2.17, 3.75, 26.24], [2.13, 6.27, 28.17], [4.28, 5.05, 30.02], [0.04, 7.5, 31.83], [2.17, 8.76, 6.62], [0.0, 7.51, 8.28], [4.33, 10.01, 10.26], [2.17, 8.76, 12.14], [0.0, 7.5, 14.02], [4.33, 10.01, 15.99], [2.17, 8.76, 17.65], [0.0, 7.5, 20.73], [0.0, 10.01, 22.38], [2.17, 8.76, 24.36], [4.33, 7.5, 26.24], [0.01, 10.02, 28.19], [2.13, 8.75, 30.08], [2.09, 11.18, 31.82], [0.0, 12.51, 6.62], [2.17, 11.26, 8.28], [2.16, 13.76, 10.26], [0.0, 12.51, 12.14], [2.17, 11.26, 14.02], [2.17, 13.76, 15.99], [4.33, 12.51, 17.65], [2.17, 11.26, 20.73], [2.17, 13.76, 22.38], [4.33, 12.51, 24.36], [2.17, 11.26, 26.24], [2.11, 13.77, 28.2], [0.05, 12.51, 30.1], [0.19, 14.99, 31.88], [3.92, 10.78, 45.13], [1.75, 12.28, 45.22], [1.67, 10.78, 43.04], [3.84, 12.28, 42.95], [3.74, 10.78, 40.81], [1.57, 12.28, 40.81], [1.37, 10.78, 38.62], [3.54, 12.27, 38.63], [3.35, 10.78, 36.43], [1.18, 12.28, 36.43], [1.05, 10.77, 34.23], [3.23, 12.32, 34.28], [3.92, 13.78, 45.13], [1.75, 0.28, 45.22], [1.67, 13.79, 43.04], [3.84, 0.28, 42.95], [3.74, 13.79, 40.81], [1.57, 0.28, 40.81], [1.37, 13.78, 38.64], [3.54, 0.27, 38.64], [3.35, 13.77, 36.46], [1.2, 0.27, 36.47], [1.03, 13.81, 34.23], [3.16, 0.3, 34.32], [3.92, 1.78, 45.13], [1.75, 3.28, 45.22], [1.67, 1.78, 43.04], [3.84, 3.28, 42.95], [3.74, 1.78, 40.81], [1.57, 3.28, 40.81], [1.37, 1.78, 38.64], [3.54, 3.29, 38.64], [3.36, 1.78, 36.48], [1.19, 3.28, 36.47], [1.02, 1.77, 34.26], [3.25, 3.24, 34.31], [3.92, 4.78, 45.13], [1.75, 6.28, 45.22], [1.67, 4.78, 43.04], [3.84, 6.28, 42.95], [3.74, 4.78, 40.81], [1.57, 6.28, 40.81], [1.37, 4.78, 38.63], [3.54, 6.29, 38.63], [3.36, 4.79, 36.46], [1.19, 6.28, 36.44], [1.04, 4.76, 34.24], [3.2, 6.24, 34.28], [3.92, 7.78, 45.13], [1.75, 9.28, 45.22], [1.67, 7.78, 43.04], [3.84, 9.28, 42.95], [3.74, 7.78, 40.81], [1.57, 9.28, 40.81], [1.37, 7.79, 38.63], [3.54, 9.28, 38.62], [3.35, 7.78, 36.44], [1.18, 9.28, 36.43], [1.05, 7.77, 34.25], [3.23, 9.28, 34.28]], "relaxed_positions_A": [[2.17, 1.25, 6.62], [0.0, 0.01, 8.28], [4.33, 2.5, 10.26], [2.17, 1.25, 12.14], [0.0, 0.0, 14.02], [4.33, 2.5, 15.99], [2.17, 1.25, 17.65], [0.0, 0.0, 20.73], [0.0, 2.5, 22.38], [2.17, 1.25, 24.36], [0.0, 0.0, 26.24], [0.04, 2.5, 28.14], [2.22, 1.26, 30.1], [2.09, 3.76, 31.85], [0.0, 5.01, 6.62], [2.17, 3.76, 8.28], [2.16, 6.26, 10.26], [0.0, 5.0, 12.14], [2.17, 3.75, 14.02], [2.17, 6.25, 15.99], [4.33, 5.0, 17.65], [2.17, 3.75, 20.73], [2.17, 6.25, 22.38], [4.33, 5.0, 24.36], [2.17, 3.75, 26.24], [2.15, 6.25, 28.14], [4.27, 5.03, 30.1], [-0.02, 7.5, 31.88], [2.17, 8.76, 6.62], [0.0, 7.51, 8.28], [4.33, 10.01, 10.26], [2.17, 8.76, 12.14], [0.0, 7.5, 14.02], [4.33, 10.01, 15.99], [2.17, 8.76, 17.65], [0.0, 7.5, 20.73], [0.0, 10.01, 22.38], [2.17, 8.76, 24.36], [4.33, 7.5, 26.24], [-0.0, 10.01, 28.14], [2.12, 8.76, 30.11], [2.11, 11.23, 31.87], [0.0, 12.51, 6.62], [2.17, 11.26, 8.28], [2.16, 13.76, 10.26], [0.0, 12.51, 12.14], [2.17, 11.26, 14.02], [2.17, 13.76, 15.99], [4.33, 12.51, 17.65], [2.17, 11.26, 20.73], [2.17, 13.76, 22.38], [4.33, 12.51, 24.36], [2.17, 11.26, 26.24], [2.15, 13.76, 28.15], [0.06, 12.53, 30.1], [0.15, 14.99, 31.9], [3.93, 10.78, 45.2], [1.76, 12.28, 45.3], [1.69, 10.78, 43.11], [3.86, 12.28, 43.03], [3.75, 10.78, 40.88], [1.59, 12.28, 40.88], [1.37, 10.78, 38.67], [3.54, 12.27, 38.7], [3.34, 10.79, 36.51], [1.16, 12.29, 36.49], [1.03, 10.79, 34.28], [3.22, 12.33, 34.35], [3.93, 13.78, 45.2], [1.76, 0.27, 45.3], [1.69, 13.79, 43.11], [3.86, 0.28, 43.03], [3.75, 13.78, 40.88], [1.59, 0.28, 40.88], [1.37, 13.77, 38.7], [3.53, 0.27, 38.7], [3.34, 13.78, 36.53], [1.18, 0.27, 36.54], [1.03, 13.81, 34.29], [3.16, 0.29, 34.38], [3.93, 1.77, 45.2], [1.76, 3.28, 45.3], [1.69, 1.78, 43.11], [3.86, 3.28, 43.03], [3.75, 1.78, 40.88], [1.59, 3.28, 40.88], [1.37, 1.78, 38.71], [3.54, 3.29, 38.7], [3.34, 1.78, 36.54], [1.18, 3.28, 36.53], [1.03, 1.77, 34.33], [3.26, 3.24, 34.38], [3.93, 4.78, 45.2], [1.76, 6.28, 45.3], [1.69, 4.78, 43.11], [3.86, 6.28, 43.03], [3.75, 4.78, 40.88], [1.59, 6.28, 40.88], [1.37, 4.79, 38.69], [3.54, 6.29, 38.69], [3.35, 4.78, 36.52], [1.17, 6.28, 36.49], [1.05, 4.75, 34.28], [3.19, 6.25, 34.33], [3.93, 7.78, 45.2], [1.76, 9.28, 45.3], [1.69, 7.78, 43.11], [3.86, 9.28, 43.03], [3.75, 7.78, 40.88], [1.59, 9.28, 40.88], [1.37, 7.78, 38.68], [3.54, 9.28, 38.69], [3.34, 7.78, 36.51], [1.18, 9.28, 36.48], [1.06, 7.77, 34.3], [3.23, 9.29, 34.34]], "largest_force_eV_per_A": 0.065}, "notes_on_the_results": {"known_limit": "Against measurements of liquid metals on crystals with a gap, this method's works of separation did worse than predicting no change. They are those of ideal, clean faces, and can be many times the measured ones, above all on diamond, SiC and nitrides. Our DFT code often warns that a k-mesh, which is shifted off Γ, lacks the crystal's symmetry. For 107 bulk crystals with that warning, the HSE06 gaps were within 0.1 eV of VASP's. Its effect on the slabs is untested. ", "warnings": ["The Fermi level has reached r²SCAN's own conduction band, whose carriers hold it back, so the barriers are less sure. The edges are read just behind the relaxed atoms.", "A negative barrier's size isn't reliable, since the edges were corrected after the charge had settled, and the k-mesh misses the band's extremum. It means that there is little or no barrier, and that the other is about the gap.", "The calculated cell of CuAu differs in shape from its measured one by over 5%, so the fit and the strains may not be the real crystal's."]}, "run_times": ["structure search with the learned potential PET-MAD and D3 (116 atoms): 114 s on 16 vCPUs (Intel Xeon).", "r²SCAN+rVV10 potentials and edges of a bulk crystal in our DFT code (7 atoms): 6 s on 16 vCPUs (AMD EPYC).", "HSE06 band edges of a bulk crystal in our DFT code (7 atoms): 11 s on 16 vCPUs (AMD EPYC).", "r²SCAN+rVV10 relaxation of a slab in our DFT code, 3 runs (56 to 116 atoms): 107 to 475 s each on 16 vCPUs (AMD EPYC, Intel Xeon).", "r²SCAN+rVV10 single point of a slab in our DFT code, 3 runs (56 to 116 atoms): 126 to 694 s each on 16 vCPUs (Intel Xeon)."]}